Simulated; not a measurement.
{"formula": "AuRu2O3F6", "space_group": "Cm", "property": "relaxed structure and formation energy", "method": {"name": "r²SCAN", "program": "dft", "known_error": "On oxides and halides in our tests, it missed measured formation enthalpies by 0.07 eV per atom and volumes by 1% on average. Its competing phases and elements may have used any of our builds. Put on one zero, their energies agreed within 0.13 meV per atom in nine of ten, but about one magnetic run in fifty ended in another state."}, "notes": ["The values with spin–orbit coupling rest on a further run, with no atom moved and the spins started along c. All the others leave it out.", "The hull is built from a list of measured and predicted phases of these elements, in the same method. Most of those were relaxed by a learned potential and then loosely by DFT, which in a few left the potential's cell as it was.", "In our tests the cohesive energies of 22 transition metals missed by 0.4 eV per atom on average, and a compound carries its elements' errors in proportion.", "A label such as Ru1 counts that element's sites, in the structure's order.", "The formation energy is relative to fcc Au, hcp Ru, O₂ molecules and F₂ molecules.", "Our list of phases has no other structure of this formula, so none was compared.", "The magnetic orders were compared without spin–orbit coupling, which is strong on Ru, and can change which is lowest.", "r²SCAN can choose the wrong magnetic order, or give one to a crystal that really has none."], "caution": "Some of these results are doubtful; see the notes after them.", "structure": {"cell": {"a": 9.005, "b": 5.48, "c": 7.48, "beta": 109.15}, "sites": [["Au", "2a", 0, 0, 0], ["Ru", "2a", 0.3281, 0, 0.6588], ["Ru", "2a", 0.5997, 0, 0.4031], ["O", "2a", 0.4209, 0, 0.473], ["O", "4b", 0.1919, 0.25, 0.5664], ["F", "2a", 0.2821, 0, 0.888], ["F", "2a", 0.7653, 0, 0.303], ["F", "4b", 0.4957, 0.2395, 0.7939], ["F", "4b", 0.4966, 0.2423, 0.205]], "relaxed_in": "r²SCAN", "before_relaxation": {"source": "a calculated one from the Alexandria database", "space_group": "C2/m", "cell": {"a": 9.613, "b": 5.713, "c": 7.133, "beta": 96.48}, "sites": [["Au", "2a", 0, 0, 0], ["Ru", "4i", 0.3423, 0, 0.6233], ["O", "2d", 0, 0.5, 0.5], ["O", "4f", 0.25, 0.25, 0.5], ["F", "4i", 0.2142, 0, 0.811], ["F", "8j", 0.0486, 0.2746, 0.2024]]}}, "values": {"formation_energy_eV_per_atom": -1.384, "energy_above_hull_meV_per_atom": 56, "cohesive_energy_eV_per_atom": 3.87, "band_gap_eV": 0.49, "gap_is_direct": false, "least_direct_gap_eV": 0.75, "density_g_per_cm3": 5.34, "volume_Å3_per_atom": 14.53, "magnetic_order": "ferrimagnetic", "kind_of_order_is_decided_in_this_method": true, "net_moment_μB_per_formula_unit": 1.0, "formation_energy_with_spin_orbit_eV_per_atom": -1.386, "band_gap_with_spin_orbit_eV": 0.51, "dimensions_of_bonding": 3, "is_polar": true, "nearest_neighbours_Å": {"Ru–O": 1.82, "Ru–F": 1.87, "Au–F": 2.09}, "neighbours": {"Au": "4 F at 2.09 Å [AuF₄ square, angles 85 to 94°]", "Ru1 and Ru2": "3 O at 1.82 to 1.85 Å and 3 F at 1.87 to 2.01 Å [RuO₃F₃ octahedron, angles 82 to 98°]", "O1 and O2": "2 Ru at 1.82 to 1.85 Å (150 to 156° apart)", "F1 and F2": "1 Ru at 1.87 to 1.89 Å", "F3 and F4": "1 Ru at 1.98 to 2.01 Å and 1 Au at 2.09 Å (Ru–F–Au 130 to 152°)"}, "shortest_distances_of_other_pairs_Å": {"Ru–Ru": 3.57, "Au–Ru": 3.72}, "lowest_mixture_of_other_formulas": [{"formula": "RuOF3", "space_group": "P2_12_12_1", "share_of_atoms": 0.833, "formation_energy_eV_per_atom": -1.704, "structure_is_by_analogy": true}, {"formula": "Au2O3", "space_group": "Fdd2", "share_of_atoms": 0.139, "formation_energy_eV_per_atom": -0.144, "structure_is_from": "the Materials Project"}, {"formula": "Au", "share_of_atoms": 0.028}], "energy_above_that_mixture_meV_per_atom": 56}, "notes_on_the_results": {"notes": ["DFT reaches this structure both by itself and after a learned potential has taken the relaxation's first steps. No distortion of lower symmetry was looked for, except any that an order of spins or orbitals brings, so the crystal may be unstable against one.", "The crystal's relaxation began in space group C2/m with 12 atoms in the primitive cell, and didn't keep that symmetry.", "Through its 4 F, Au shares corners with 4 Ru. Through its 3 O and 3 F, each Ru shares corners with 2 Au and 3 Ru (Ru–O–Ru 150 to 156°).", "The band gap runs from the top of the valence bands at the zone-boundary point k = (1, 0, −0.5) in the majority spin to the bottom of the conduction bands at Γ in the other. The least direct gap within one spin lies at a point near k = (0.97, 0.12, −0.47). Here k is in the reciprocal axes of the conventional cell.", "Without a U, the gap in r²SCAN of a compound with moments on an open d shell can be several times too narrow."]}, "run_times": {"relaxation_and_ground_state": ["The learned potential PET-MAD, first guess at the structure, which DFT may not use (12 atoms): 20 s on 4 vCPUs (AMD EPYC).", "r²SCAN single point, 3 runs (12 atoms): from 11 s (144 k-points, light settings) to 17 s (48 k-points, spin-polarised) on 4 vCPUs (AMD EPYC), summing to 42 s.", "r²SCAN single point, 39 runs (spin-polarised): from 7 s (12 atoms, 144 k-points, light settings) to 23 s (12 atoms, 486 k-points) on 16 vCPUs (AMD EPYC), summing to 8.2 min.", "r²SCAN relaxation, 15 runs (spin-polarised): from 10 s (12 atoms, 60 k-points, 3 steps) to 41 s (12 atoms, 486 k-points, 5 steps) on 16 vCPUs (AMD EPYC), summing to 5.6 min.", "r²SCAN single point (12 atoms, 144 k-points, spin-polarised, light settings): 13 s on 16 vCPUs (AMD EPYC).", "r²SCAN single point, 2 runs (12 atoms, 63 k-points, spin-polarised): 49 to 77 s each on 4 vCPUs (AMD EPYC).", "r²SCAN single point, 2 runs (12 atoms, 63 k-points, spin-polarised): 19 s each on 4 vCPUs (AMD EPYC).", "r²SCAN relaxation, 4 runs (12 atoms, 240 k-points, spin-polarised): from 13 s (2 steps) to 35 s (9 steps) on 16 vCPUs (AMD EPYC), summing to 91 s.", "r²SCAN single point with band energies, 3 runs (12 atoms, 240 k-points, spin-polarised): from 21 s (bands at 37 k-points) to 34 s (bands at 188 k-points) on 16 vCPUs (AMD EPYC), summing to 78 s.", "r²SCAN single point with band energies (12 atoms, 75 k-points, bands at 17 k-points, spin-polarised): 25 s on 4 vCPUs (AMD EPYC).", "r²SCAN+SOC single point with band energies (12 atoms, 75 k-points, bands at 17 k-points): 61 s on 16 vCPUs (AMD EPYC).", "Together these used 5.0 vCPU-hours."]}}